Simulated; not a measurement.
{"formula": "RbSrRuO3", "space_group": "C2/m", "property": "refractive index and optical absorption", "method": {"name": "r²SCAN by independent particles, moved to HSE06's gap, without excitons, local fields, phonons or spin–orbit coupling", "program": "dft", "known_error": "We have no test on magnets, and in our tests on 54 other crystals with direct gaps over 1.2 eV, it missed the refractive index measured below the gap by 3% on average."}, "notes": ["The onsets share the error of HSE06's gap. In our one test on a magnet of a 4d or 5d metal HSE06's gap was about 2 eV wider than the measured one, and in 44 magnetic insulators of 3d metals it missed by 0.7 eV on average.", "The remaining notes are on the crystal's structure and ground state.", "r²SCAN can choose the wrong magnetic order, or give one to a crystal that really has none."], "caution": "Some of these results are doubtful; see the notes after them.", "structure": {"cell": {"a": 13.657, "b": 3.88, "c": 8.086, "beta": 105.87}, "sites": [["Rb", "4i", 0.1456, 0, 0.065], ["Sr", "4i", 0.1562, 0, 0.5792], ["Ru", "4i", 0.4946, 0, 0.7147], ["O", "4i", 0.0058, 0, 0.2893], ["O", "4i", 0.3449, 0, 0.6336], ["O", "4i", 0.3585, 0, 0.2217]], "relaxed_in": "r²SCAN", "starting_structure": "a calculated one from the Alexandria database"}, "values": {"refractive_index_at_long_wavelengths": 2.21, "electronic_permittivity": 4.87, "refractive_index_at_589_nm": 2.43, "refractive_index_at_589_nm_by_polarisation": {"nearly perpendicular to the bc plane": 2.24, "at 10° from c": 2.25, "along b": 2.76}, "birefringence_at_long_wavelengths": 0.413, "birefringence_at_589_nm": 0.519, "abbe_number": null, "onset_of_direct_absorption_at_1_per_μm_eV": 2.28, "onset_above_band_gap_eV": 0.09, "onset_of_direct_absorption_at_10_per_μm_eV": 3.22, "direct_absorption_at_589_nm_per_μm": 0, "efficiency_of_an_ideal_solar_cell_0.5_μm_thick_by_direct_absorption_percent": 15.1}, "ground_state": {"method": "r²SCAN", "program": "dft", "energy_above_hull_meV_per_atom": 11, "magnetic_order": "antiferromagnetic"}, "notes_on_the_results": {"notes": ["Every transition is moved up by 1.26 eV, which makes the least direct gap 2.28 eV, as in HSE06. The band gap in HSE06 is 2.20 eV, and without phonons nothing is absorbed between the two.", "The transition across r²SCAN's least direct gap is weak: its Kane energy 2|p|²/m is 0.13 eV, as a mean over polarisations. The first transition at that point whose mean Kane energy is 1 eV or more lies 0.99 eV higher.", "Some polarisation reaches 1 per μm at 2.28 eV, and at 2.79 eV all of them do, a spread of 0.51 eV. The first polarisation lies along c and the last nearly perpendicular to the bc plane, 87° apart.", "Up to 9 eV, the mean ε₂, smoothed by 0.1 eV, has peaks of 0.66 at 2.4 eV, 10 at 3.3 eV, 5.6 at 5.0 eV and 3.7 at 8.1 eV.", "The mean index rises by 0.1305 from 656 to 486 nm, for an Abbe number of 11.0, which doesn't count, since the crystal absorbs at or near those wavelengths.", "Sunlight (AM1.5G) offers 10.7 mA/cm² above the band gap of 2.20 eV, of which a film 500 nm thick on a mirror, with no reflection at its front, absorbs 8.7 by direct transitions. With only the radiative loss of a perfect absorber with that gap, a film's efficiency would be 15.1%. That is as uncertain as the absorption near the edge.", "The shift exceeds the gap that it corrects, so the strength of the absorption near the edge is uncertain. Where that absorption is strong, the index is uncertain too, even at long wavelengths. In a magnet one shift for all transitions is crude, and those within an ion's own shell, which colour many such crystals, are missing.", "The remaining notes are on the crystal's structure and ground state.", "The crystal's relaxation moved far from the starting structure.", "Without a U, the gap in r²SCAN of a compound with moments on an open d shell can be several times too narrow.", "The ground state leaves out spin–orbit coupling, which is strong on Ru, and can change or remove the moments, and with them the order and any gap."]}, "run_times": {"this_property": ["HSE06 single point with band energies (24 atoms, 3×3×3 k-mesh, bands at 12 k-points, spin-polarised): 2.1 min on 16 vCPUs (Intel Xeon).", "r²SCAN single point with independent-particle optics (24 atoms, 120 k-points, 60-point k-mesh for the optics, 229 bands, k·p interpolation between the k-points, spin-polarised): 2.7 min on 16 vCPUs (Intel Xeon).", "r²SCAN single point with independent-particle optics (24 atoms, 120 k-points, 1 k-point for the optics, 73 empty bands, spin-polarised): 47 s on 16 vCPUs (AMD EPYC).", "Together these used 89 vCPU-minutes."]}}